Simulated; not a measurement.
{"formula": "Sr2La3NpN6", "space_group": "C2/m", "property": "electric field gradients and quadrupole couplings", "method": {"name": "r²SCAN", "program": "dft", "known_error": "In our tests on 74 crystals, none a known magnet or with a U, 83 quadrupole couplings lay typically 10% from the measured ones, but small ones can be far off, and in four salts with nearly degenerate d orbitals Fe's Mössbauer splittings were mostly 1.6 to 3 times too large."}, "notes": ["The gradients are for atoms at rest. Vzz is the tensor's principal value of largest size. A coupling is the size of eQVzz/h, for the isotope's tabulated quadrupole moment Q (Stone, IAEA, INDC(NDS)-0833, 2021). A site's number counts its element's sites in the structure's order.", "Spin–orbit coupling is left out, which can move the gradients at and beside Np. In our tests it moved some heavy elements' by next to nothing, and Bi's in Bi₂Se₃ by over half.", "The gradients are those of the magnetic state, whose order, uneven filling of the orbitals or slight distortion can give a site a gradient or an asymmetry that the structure's symmetry forbids. Where it makes a site's atoms differ, the largest is given. An NQR line leaves out the hyperfine field of that order, which would split it.", "The remaining notes are on the crystal's structure and ground state.", "A partly filled 5f shell has several states in r²SCAN, and a calculation can end in one that is up to 0.1 eV per atom above the lowest, with another gap and another ranking of the magnetic orders.", "The ground state's moments on neptunium are the spins alone, without the orbital moments that spin–orbit coupling brings. The real moments on neptunium, and their order, may be quite different, or they may vanish.", "r²SCAN puts the filled 5f levels of neptunium too high and the empty ones too low, so the real gap may be much wider than r²SCAN's.", "r²SCAN can choose the wrong magnetic order, or give one to a crystal that really has none."], "caution": "Some of these results are doubtful; see the notes after them.", "values": {"sites": {"Sr": {"Vzz_1e21_V_per_m2": 3.24, "asymmetry": 0.66, "isotope": "87Sr", "quadrupole_coupling_size_MHz": 23.9, "highest_NQR_line_MHz": 3.84}, "La1": {"Vzz_1e21_V_per_m2": -20.7, "asymmetry": 0.1, "isotope": "139La", "quadrupole_coupling_size_MHz": 103, "highest_NQR_line_MHz": 22.1}, "La2": {"Vzz_1e21_V_per_m2": -12.4, "asymmetry": 0.52, "isotope": "139La", "quadrupole_coupling_size_MHz": 62.0, "highest_NQR_line_MHz": 12.9}, "Np": {"Vzz_1e21_V_per_m2": null}, "N1": {"Vzz_1e21_V_per_m2": 0.74, "asymmetry": 0.09, "Vzz_axis": "towards a neighbouring La", "isotope": "14N", "quadrupole_coupling_size_MHz": 0.364, "highest_NQR_line_MHz": 0.282}, "N2": {"Vzz_1e21_V_per_m2": 0.87, "asymmetry": 0.93, "Vzz_axis": "at 29° to its shortest bond (to Np)", "isotope": "14N", "quadrupole_coupling_size_MHz": 0.429, "highest_NQR_line_MHz": 0.421}}}, "structure": {"cell": {"a": 6.431, "b": 11.106, "c": 6.396, "beta": 109.94}, "sites": [["Sr", "4g", 0, 0.1663, 0], ["La", "2c", 0, 0, 0.5], ["La", "4h", 0, 0.3415, 0.5], ["Np", "2b", 0, 0.5, 0], ["N", "4i", 0.2787, 0, 0.2703], ["N", "8j", 0.2113, 0.362, 0.2286]], "relaxed_in": "r²SCAN", "starting_structure": "a calculated one from the Alexandria database"}, "ground_state": {"method": "r²SCAN", "program": "dft", "energy_above_hull_meV_per_atom": 19, "magnetic_order": "antiferromagnetic", "kind_of_order_is_decided_in_this_method": false}, "notes_on_the_results": {"notes": ["In 10²¹ V/m², Vzz comes out as +37.9 (asymmetry 0.29) at Np. That isn't given as a value, since the f shell may be partly filled, and this calculation can't be relied on for which of its orbitals are filled.", "By Löwdin's projections, N1's p orbital along the axis of Vzz holds 1.35 electrons, and the two across it 1.38 each on average; N2's p orbital along the axis of Vzz holds 1.33 electrons, and the two across it 1.38 each on average. These counts move charge from anions to cations, so they compare only between sites with like neighbours, and to about 0.03 electron. In our tests an imbalance of under 0.2 electron followed the gradient poorly.", "Where the asymmetry is near 1, Vzz's sign and axis say little.", "The remaining notes are on the crystal's structure and ground state.", "The magnetic order is undecided, since the lowest states are too close to rank with confidence.", "The gap depends on the order: in r²SCAN and on the same k-points, another state, with a net moment of 2.0 μB per formula unit, has a gap that is 0.22 eV narrower."]}, "run_times": {"this_property": ["r²SCAN single point with electric field gradients (24 atoms, 96 k-points, spin-polarised): 61 s on 16 vCPUs (Intel Xeon).", "r²SCAN single point (24 atoms, 96 k-points, spin-polarised): 92 s on 16 vCPUs (Intel Xeon).", "Together these used 41 vCPU-minutes."]}}